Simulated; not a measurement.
{"formula": "SrRh4As12", "space_group": "Im-3", "property": "electric field gradients and quadrupole couplings", "method": {"name": "r²SCAN", "program": "dft", "known_error": "In our tests on 74 crystals, 83 quadrupole couplings of various elements lay typically 10% from the measured ones, and within 25% four times in five, though small ones can be far off."}, "notes": ["The gradients are for atoms at rest. Vzz is the tensor's principal value of largest size. A coupling is the size of eQVzz/h, for the isotope's tabulated quadrupole moment Q (Stone, IAEA, INDC(NDS)-0833, 2021)."], "caution": "Some of these results are doubtful; see the notes after them.", "values": {"sites": {"Sr": {"Vzz_1e21_V_per_m2": 0.0}, "Rh": {"Vzz_1e21_V_per_m2": -1.17, "asymmetry": 0.0}, "As": {"Vzz_1e21_V_per_m2": -11.6, "asymmetry": 0.42, "Vzz_axis": "along ⟨100⟩", "isotope": "75As", "quadrupole_coupling_size_MHz": 87.3, "highest_NQR_line_MHz": 44.9}}}, "structure": {"cell": {"a": 8.604}, "sites": [["Sr", "2a", 0, 0, 0], ["Rh", "8c", 0.25, 0.25, 0.25], ["As", "24g", 0, 0.1478, 0.3503]], "relaxed_in": "r²SCAN", "starting_structure": "a calculated one from the Alexandria database"}, "ground_state": {"method": "r²SCAN", "program": "dft", "energy_above_hull_meV_per_atom": 47, "magnetic_order": "none"}, "notes_on_the_results": {"notes": ["By Löwdin's projections, As's p orbital along the axis of Vzz holds 1.23 electrons, and the two across it 1.05 each on average. These counts move charge from anions to cations, so they compare only between sites with like neighbours, and to about 0.03 electron. In our tests an imbalance of under 0.2 electron followed the gradient poorly.", "At Rh, a coarser mesh of k-points may change the gradient by up to a quarter, or by 0.04 × 10²¹ V/m² where it is small."]}, "run_times": {"this_property": ["r²SCAN single point with electric field gradients (17 atoms, 9×9×9 k-mesh): 8 s on 16 vCPUs (AMD EPYC).", "r²SCAN single point with electric field gradients (17 atoms, 256 k-points): 16 s on 4 vCPUs (AMD EPYC).", "r²SCAN single point (17 atoms, 256 k-points): 20 s on 4 vCPUs (AMD EPYC).", "Together these used 4.5 vCPU-minutes."]}}